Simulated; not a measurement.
{"fragment": "Ni(EtCp)", "formula": "NiC7H9", "abbreviations": {"EtCp": "ethylcyclopentadienyl, C7H9"}, "face": "δ-Ni₂Si(100)", "about": "Part of a network of reactions for the thermal atomic layer deposition of Ni2Si on itself. The slab was cut from the crystal at rev-vdW-DF2's lattice (a = 5.016, b = 3.715, c = 7.040 Å), and is 6.9 Å thick, with its lowest 44% of atoms held and Ni outermost. In rev-vdW-DF2 it had the lowest surface energy, by only 1 to 3%, of 57 endings of 9 low-index faces that aren't polar, each in its smallest cell, at chemical potentials midway between those of the film's equilibria with its two neighbouring solids. In rev-vdW-DF2's tests of this slab with Cl, CO and an adatom, a finer k-mesh than the energies' moved an energy of adsorption by up to 0.007 eV (0.5%), a wider cell (where the site was the same) by 0.009 eV (0.7%), and more held layers by 0.07 eV (5.0%), where the percentages are of those energies' mean size. The film is taken to be this form of the crystal, though it may grow in another, or be amorphous.", "method": "Plane-wave PAW DFT. rev-vdW-DF2 made the structures and vibrations, from starts that learned potentials proposed, and r²SCAN+rVV10, optB88-vdW and RPBE are single points on those structures. optB88-vdW is close kin to rev-vdW-DF2, so their agreement shows little, and RPBE has no dispersion, so it binds large fragments too weakly. A star marks what is adsorbed. Each fragment is alone in its cell on a clean face, where a film that grows is crowded and rough. Energies are electronic, with no zero-point energy unless they say so. The slab is Ni48Si24, with its lowest 32 atoms held, in a cell of 1.05 nm² by 25 Å, with a dipole correction. Its k-mesh is 2×2 shifted for structures and 3×3 for energies, which are extrapolated from a Gaussian smearing of 0.2 eV. Each energy had a search for lower electronic states. rev-vdW-DF2's also tested for a magnet, and the other methods have spin only where it found one. Free molecules and solids were relaxed in rev-vdW-DF2 too, in cells and meshes of their own, and each method has one cutoff for them and the slab. Atoms count as bonded within 1.22 times the sum of their covalent radii plus 0.1 Å, and hollows of different stacking aren't told apart. Wavenumbers are with the slab held still, so by the reduced mass the stretch of a bond to one of its atoms is too low, by up to about half where that atom is much the lighter.", "search": "The learned potential PET-MAD relaxed 112 starts, which were made by docking it at random sites. It then tried 96 changes to the lowest. Another learned potential relaxed 144 more starts. DFT relaxed 6 of the proposed structures. Its state came from none of those searches' starts, but from a second search or a saddle's descent.", "known_errors": ["Against 9 binding energies of H, O and small molecules on Ru, Rh and Ir, derived from measurements, the mean absolute error was 0.33 eV (29% of the mean size) in rev-vdW-DF2, 0.49 (43%) in r²SCAN+rVV10, 0.33 (29%) in optB88-vdW and 0.29 (25%) in RPBE. In rev-vdW-DF2, all of them were too strong. RPBE's error is mostly that of NH₃ and two alkanes, which it binds too weakly or not at all. In rev-vdW-DF2, 7 differences between them of over 0.2 eV (0.61 on average) were 25% off, and 100% had the right sign. So rev-vdW-DF2 missed our pass mark (0.2 eV and 25%, with differences under 50% off and 85% right in sign). Trends between faces are barely tested. No measured case had a halogen, a precursor or a large ligand, or was on Mo or a compound.", "In all 26 whole reactions that were checked against tabulated enthalpies (of metal halides, carbonyls and RuO₄), all four methods put the way from the gaseous precursor to the film too far uphill, by a mean 1.6 to 1.9 eV a molecule (47% to 57% of the mean size). Their spread doesn't show this error, and how it's shared among the steps is unknown.", "A random 75 early fragments were searched again, about three times as hard and from another seed. In rev-vdW-DF2 that found a state over 0.1 eV lower (3% of a mean formation energy) in 6 of them, by at most 0.8 eV. The larger ones among them had had about 50 to 65 starts on PET-MAD, where later ones have 112."], "formation_energy_eV": {"reaction": "Ni(solid) + 7 CH4(g) → Ni(EtCp)* + 9.5 H2(g)", "rev-vdW-DF2": 5.09, "r²SCAN+rVV10": 5.76, "optB88-vdW": 5.19, "RPBE": 7.31, "range": "2.22 eV, 38% of their mean size (0.67 eV without RPBE)", "signs": "agree"}, "in_rev-vdW-DF2": {"bonded": "Ni to 2 Ni and 2 Si; C to 1 Ni (×4)", "bonds_to_the_slab_Å": {"Ni1–Si(s)": [2.27, 2.28], "Ni1–Ni(s)": [2.48, 2.58], "C10–Ni(s)": [2.1], "C12–Ni(s)": [2.17], "C14–Ni(s)": [2.19], "C16–Ni(s)": [2.08]}, "own_bonds_Å": {"Ni1–C6": 2.2, "C2–C6": 1.53, "Ni1–H7": 1.72, "C6–H7": 1.18, "Ni1–C9": 2.01, "C6–C9": 1.5, "C9–C10": 1.47, "C10–C12": 1.42, "C12–C14": 1.48, "C9–C16": 1.46, "C14–C16": 1.42}, "bader_charge_e": -0.22, "bader_charges_e": {"Ni1": 0.05, "C2": 0.04, "C6": -0.01, "C9": -0.11, "C10": -0.13, "C12": -0.11, "C14": -0.11, "C16": -0.13}, "work_function_eV": {"clean": 4.95, "with_it": 3.9}, "d_band_centre_of_the_bonded_atoms_when_clean_eV": -1.56, "largest_move_of_a_slab_atom_Å": 0.38, "wavenumbers_cm-1": "54 61 99 118 136 169 188 215 223 236 313 336 370 423 575 594 608 695 706 725 769 777 833 859 943 971 1005 1031 1042 1060 1164 1174 1215 1266 1297 1306 1363 1376 1382 1440 1449 1553 2152 2950 2959 3017 3023 3084 3094 3102 3111", "poses_and_their_eV_above_it_on_the_structures_mesh": [["Ni to 2 Ni and 2 Si; C to 1 Ni (×4)", 0.0], ["Ni to 4 Ni and 2 Si; C to 1 Ni (×3)", 0.14], ["Ni to 4 Ni and 2 Si; C to 1 Ni (×4)", 0.14], ["Ni to 4 Ni and 2 Si; C to 1 Ni (×3)", 0.17], ["Ni to 4 Ni and 2 Si; C to 1 Ni (×4); H to 1 Ni", 0.22]], "structure_Å": "Ni1 0.00 0.00 0.49; C2 -1.50 0.41 3.37; H3 -2.19 -0.40 3.65; H4 -1.21 0.95 4.28; H5 -2.05 1.10 2.71; C6 -0.27 -0.15 2.67; H7 -0.70 -0.85 1.81; H8 0.25 -0.91 3.27; C9 0.72 0.86 2.16; C10 2.17 0.63 2.09; H11 2.64 -0.27 2.47; C12 2.80 1.89 1.88; H13 3.85 2.10 2.11; C14 1.76 2.93 1.88; H15 1.98 3.98 2.08; C16 0.50 2.30 2.09; H17 -0.40 2.80 2.46; Ni(s) -0.70 -0.72 -1.88; Ni(s) 1.00 1.07 -1.50; Si(s) 1.53 -1.14 -0.74; Si(s) -1.23 1.48 -0.73; Ni(s) 2.90 0.62 0.13; Ni(s) 0.45 2.95 0.12"}, "run_times": ["a search for a fragment's poses with the learned potential PET-MAD (89 atoms): 849 s on 16 vCPUs (AMD EPYC).", "relaxations with a learned potential, and not DFT (89 atoms): 23 s on one shared H100.", "rev-vdW-DF2 relaxation of a slab, 7 runs (72 to 89 atoms): 23 to 464 s each on 16 vCPUs (AMD EPYC, Intel Xeon).", "rev-vdW-DF2 single point on a slab, with a search for lower electronic states, 3 runs (72 to 89 atoms): 17 to 260 s each on 16 vCPUs (AMD EPYC).", "r²SCAN+rVV10 single point on a slab, with a search for lower electronic states, 2 runs (72 to 89 atoms): 100 to 617 s each on 16 vCPUs (AMD EPYC, Intel Xeon).", "optB88-vdW single point on a slab, with a search for lower electronic states, 2 runs (72 to 89 atoms): 37 to 73 s each on 16 vCPUs (AMD EPYC, Intel Xeon).", "RPBE single point on a slab, with a search for lower electronic states, 2 runs (72 to 89 atoms): 30 to 59 s each on 16 vCPUs (AMD EPYC, Intel Xeon).", "rev-vdW-DF2 force constants of an adsorbate by finite differences in the DFT code, 3 runs (89 atoms): 474 to 691 s each on 16 vCPUs (AMD EPYC)."]}